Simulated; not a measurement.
{"formula": "MnGeF6", "space_group": "P2_1/c", "property": "electric field gradients and quadrupole couplings", "method": {"name": "r²SCAN+U (U = 1.7 eV on Mn)", "program": "dft", "known_error": "In our tests on 74 crystals, none a known magnet or with a U, 83 quadrupole couplings lay typically 10% from the measured ones, but small ones can be far off, and in four salts with nearly degenerate d orbitals Fe's Mössbauer splittings were mostly 1.6 to 3 times too large."}, "notes": ["The gradients are for atoms at rest. Vzz is the tensor's principal value of largest size. A coupling is the size of eQVzz/h, for the isotope's tabulated quadrupole moment Q (Stone, IAEA, INDC(NDS)-0833, 2021). A site's number counts its element's sites in the structure's order.", "The gradients are those of the magnetic state, whose order, uneven filling of the orbitals or slight distortion can give a site a gradient or an asymmetry that the structure's symmetry forbids. Where it makes a site's atoms differ, the largest is given. An NQR line leaves out the hyperfine field of that order, which would split it.", "The remaining notes are on the crystal's structure and ground state.", "In our tests on five chlorides and bromides, the gap in r²SCAN with a U was up to 1.5 eV too narrow. We have tested no fluoride, whose gap may be several eV too narrow.", "r²SCAN+U can choose the wrong magnetic order, or give one to a crystal that really has none."], "structure": {"cell": {"a": 5.173, "b": 5.417, "c": 9.096, "beta": 124.39}, "sites": [["Mn", "2a", 0, 0, 0], ["Ge", "2d", 0.5, 0, 0.5], ["F", "4e", 0.163, 0.1773, 0.4468], ["F", "4e", 0.2771, 0.7197, 0.4477], ["F", "4e", 0.3791, 0.0229, 0.2718]], "relaxed_in": "r²SCAN+U (U = 1.7 eV on Mn)", "starting_structure": "a calculated one from the Alexandria database"}, "values": {"sites": {"Mn": {"Vzz_1e21_V_per_m2": -0.37, "asymmetry": 0.43, "Vzz_axis": "at 44° to its shortest bond (to F)", "isotope": "55Mn", "quadrupole_coupling_size_MHz": 2.95, "highest_NQR_line_MHz": 0.856}, "Ge": {"Vzz_1e21_V_per_m2": -0.189, "asymmetry": 0.29, "isotope": "73Ge", "quadrupole_coupling_size_MHz": 0.895, "highest_NQR_line_MHz": 0.148}, "F1": {"Vzz_1e21_V_per_m2": 15.5, "asymmetry": 0.12}, "F2": {"Vzz_1e21_V_per_m2": 15.5, "asymmetry": 0.12}, "F3": {"Vzz_1e21_V_per_m2": 15.5, "asymmetry": 0.13}}}, "ground_state": {"method": "r²SCAN+U", "program": "dft", "energy_above_hull_meV_per_atom": 0, "magnetic_order": "antiferromagnetic"}, "notes_on_the_results": {"notes": ["By Löwdin's projections, Mn's d orbitals hold 5.16 electrons, and dxy + dx²−y² − (dxz + dyz)/2 − dz² is 0.00, with z along the axis of Vzz. These counts move charge from anions to cations, so they compare only between sites with like neighbours, and to about 0.03 electron. A positive imbalance makes Vzz more positive, but uneven p orbitals, which aren't counted, often outweigh it."]}, "run_times": {"this_property": ["r²SCAN+U single point with electric field gradients (16 atoms, 200 k-points, spin-polarised): 36 s on 16 vCPUs (Intel Xeon).", "r²SCAN+U single point (16 atoms, 200 k-points, spin-polarised): 37 s on 16 vCPUs (AMD EPYC).", "Together these used 19 vCPU-minutes."]}}